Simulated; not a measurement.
{"material": "amorphous Si₇₄Al₂₆ oxynitride with 68% N", "family": "silicate glasses and oxynitrides", "design": {"base": "Si", "second": "Al", "second_percent": 26, "third": null, "third_percent": 0, "fourth": null, "fourth_percent": 0, "nitrogen": 68}, "nominal_atomic_percent": {"Al": 10.85, "N": 39.61, "O": 18.64, "Si": 30.89}, "method": "One cell of this glass, which learned potentials quenched from the melt and DFT then relaxed. One cell's values scatter about the glass's. Springs kept the hot anions from pairing. So fast a quench leaves more disorder than a real glass has, and the composition may really crystallise or unmix. VASP then calculated the cells in r²SCAN+rVV10 at one k-point, without spin. A cell counts as relaxed if no force is over 0.15 eV/Å. A learned potential proposes how the ions follow a strain or a field, and directions in which it slides are pinned. That can leave one cell's modulus a fifth too high. The moduli are Voigt's averages, an upper bound. Neighbours are counted within 1.32 times the cation's usual distance to its three nearest anions, and their means are over the cations. The mean bond length averages each kind of bond's median. The formation energy is from the elements' crystals and molecules, whose runs had their own cutoff and k-meshes, with no correction. The electrons' responses are plain r²SCAN's. The spectrum is of independent electrons on a finer mesh, with the empty bands raised by HSE06's shift. Tauc's line is fitted where α is 30,000 to 200,000 per cm, and no gap is given where it ends well below the cells' lowest transitions. The index is at 633 nm, from ε∞ in a finite field, with that spectrum's dispersion.", "check_against_measurements": {"summary": "Against measurements on dense films and bulk glasses of oxides and oxynitrides, this method's mean error, and its root-mean-square error in a change, were: density 1% low and 5% (45 cases); Young's modulus 18% low and 21% (29 cases); index 1% high and 3% (34 cases); dielectric constant κ 3% low and 37% (76 cases); Tauc gap 13% low and 23% (31 cases, and 1 with no value). Over amorphous materials of all sorts, they were 1% high and 2% for 50 bond lengths, and 1% high and 13% for 53 coordination numbers. No formation energy or thermal conductivity was compared.", "properties": {"density": {"bar": "met", "least_change_taken_as_resolved": "12%"}, "Young's modulus": {"bar": "missed, with an error in a change of 21% (23% among films), against a bar of 11% and 64% for predicting no change", "least_change_taken_as_resolved": "26%"}, "refractive index": {"bar": "missed, with an error in a change of 4.1% among films, against a bar of 3.5% and 19% for predicting no change", "least_change_taken_as_resolved": "7%"}, "dielectric constant κ": {"bar": "missed, with an error in a change of 37% (45% among films), against a bar of 15% and 90% for predicting no change", "least_change_taken_as_resolved": "45%"}, "Tauc gap": {"bar": "missed, with an error in a change of 23%, against a bar of 9% and 39% for predicting no change", "least_change_taken_as_resolved": "26%"}, "mean bond length": {"bar": "missed, with an error in a change of 2.7% among films, against a bar of 2% and 22% for predicting no change", "least_change_taken_as_resolved": "4%"}, "mean coordination number": {"bar": "missed, with an error in a change of 13% (15% among films), against a bar of 10% and 69% for predicting no change", "least_change_taken_as_resolved": "17%"}}}, "atoms_in_the_cell": {"Al": 11, "N": 39, "O": 18, "Si": 30}, "density_g_per_cm3": 2.944, "youngs_modulus_gpa": 203.561, "mean_coordination": 4.049, "mean_bond_length_angstrom": 1.751, "formation_energy_ev_per_atom": -1.705, "static_dielectric_constant": 7.747, "refractive_index": 1.89, "tauc_gap_ev": 4.856, "bulk_modulus_gpa": 137.81, "shear_modulus_gpa": 81.176, "electronic_dielectric_constant": 3.488, "hse06_gap_between_levels_at_gamma_ev": 4.526, "failures": [], "structure_from_the_learned_potential": {"cubic_cell_side_angstrom": 10.369, "positions_angstrom": {"Al": [[5.509, 6.608, 6.266], [4.039, 5.539, 8.731], [6.906, 7.358, 8.373], [3.845, 0.818, 6.37], [5.959, 9.459, 7.076], [2.232, 2.753, 1.076], [7.928, 1.943, 6.162], [0.911, 7.499, 2.001], [1.136, 6.214, 4.764], [4.955, 4.862, 1.177], [4.263, 6.581, 3.254]], "N": [[8.792, 3.683, 5.898], [7.976, 7.124, 1.91], [0.887, 10.015, 6.355], [6.728, 3.769, 4.099], [0.518, 1.707, 0.939], [0.165, 6.086, 3.096], [4.546, 7.356, 4.888], [8.55, 0.565, 7.297], [0.639, 7.066, 6.294], [7.902, 1.147, 4.457], [4.259, 3.859, 5.695], [5.348, 7.202, 1.867], [2.838, 7.323, 2.122], [0.286, 1.954, 5.865], [6.733, 8.652, 3.827], [6.692, 4.646, 0.675], [7.481, 2.022, 1.835], [9.224, 8.869, 4.843], [8.631, 0.483, 10.121], [2.653, 1.447, 2.241], [2.895, 0.956, 4.85], [6.468, 5.044, 6.533], [5.125, 2.01, 3.547], [2.641, 5.248, 7.572], [8.12, 6.636, 9.55], [1.532, 8.141, 4.174], [4.095, 9.631, 3.245], [1.414, 4.401, 5.339], [0.337, 1.657, 8.561], [6.685, 9.282, 8.776], [6.521, 9.655, 1.147], [4.208, 8.801, 10.113], [8.926, 4.766, 1.722], [6.902, 7.911, 6.494], [0.35, 0.517, 3.66], [8.098, 6.215, 4.564], [3.915, 5.889, 0.077], [2.857, 2.216, 7.208], [5.229, 1.109, 9.64]], "O": [[5.199, 6.747, 8.052], [5.345, 10.17, 5.56], [4.163, 9.71, 7.505], [2.746, 2.541, 9.722], [9.389, 8.718, 8.613], [1.511, 4.281, 1.522], [10.178, 3.411, 3.535], [0.0, 7.608, 0.558], [6.248, 2.24, 6.765], [2.31, 0.066, 9.007], [8.837, 3.081, 10.093], [4.421, 4.806, 3.042], [1.552, 9.426, 1.874], [2.417, 7.808, 8.306], [0.342, 6.311, 8.783], [4.892, 3.783, 8.532], [4.336, 3.258, 0.842], [8.764, 10.008, 2.333]], "Si": [[4.491, 2.536, 9.76], [2.659, 3.897, 6.451], [0.187, 4.465, 2.366], [9.072, 0.002, 3.896], [4.994, 3.641, 4.132], [8.308, 9.976, 8.704], [3.763, 0.996, 3.389], [9.813, 1.743, 10.032], [0.468, 8.574, 5.522], [3.207, 9.131, 8.751], [7.803, 7.921, 5.004], [8.777, 6.12, 3.001], [5.529, 3.675, 6.923], [1.253, 0.811, 5.07], [1.118, 0.688, 2.128], [5.149, 8.936, 4.417], [7.602, 4.704, 5.3], [5.576, 9.915, 10.084], [6.67, 8.232, 2.155], [10.223, 0.871, 7.109], [2.032, 1.61, 8.565], [7.887, 3.459, 0.997], [4.032, 7.402, 0.773], [9.7, 7.353, 9.492], [10.331, 3.455, 5.195], [6.9, 2.124, 3.48], [1.498, 6.565, 7.673], [7.828, 0.402, 1.245], [7.815, 5.929, 0.669], [2.621, 8.79, 3.039]]}}, "structure_relaxed_by_dft": {"cubic_cell_side_angstrom": 10.364, "positions_angstrom": {"Al": [[5.504, 6.604, 6.259], [4.03, 5.551, 8.719], [6.906, 7.351, 8.359], [3.841, 0.818, 6.375], [5.938, 9.446, 7.08], [2.253, 2.755, 1.081], [7.918, 1.939, 6.158], [0.922, 7.494, 1.976], [1.154, 6.218, 4.76], [4.947, 4.858, 1.172], [4.257, 6.571, 3.246]], "N": [[8.785, 3.674, 5.9], [7.975, 7.121, 1.914], [0.887, 10.016, 6.35], [6.726, 3.771, 4.099], [0.526, 1.708, 0.934], [0.181, 6.091, 3.091], [4.544, 7.346, 4.877], [8.547, 0.569, 7.292], [0.634, 7.057, 6.296], [7.902, 1.15, 4.453], [4.259, 3.853, 5.684], [5.355, 7.18, 1.854], [2.838, 7.318, 2.124], [0.297, 1.961, 5.861], [6.73, 8.643, 3.828], [6.688, 4.641, 0.688], [7.482, 2.019, 1.832], [9.225, 8.866, 4.84], [8.625, 0.484, 10.114], [2.653, 1.44, 2.241], [2.904, 0.969, 4.852], [6.462, 5.045, 6.529], [5.129, 2.01, 3.533], [2.64, 5.251, 7.559], [8.105, 6.633, 9.545], [1.541, 8.129, 4.189], [4.087, 9.622, 3.25], [1.419, 4.406, 5.325], [0.333, 1.665, 8.556], [6.677, 9.275, 8.773], [6.511, 9.649, 1.149], [4.198, 8.796, 10.111], [8.929, 4.757, 1.724], [6.902, 7.909, 6.492], [0.356, 0.515, 3.657], [8.109, 6.212, 4.568], [3.902, 5.882, 0.074], [2.856, 2.221, 7.209], [5.225, 1.113, 9.632]], "O": [[5.198, 6.75, 8.048], [5.336, 10.162, 5.566], [4.151, 9.698, 7.509], [2.742, 2.538, 9.717], [9.384, 8.712, 8.597], [1.522, 4.277, 1.53], [10.171, 3.421, 3.54], [10.361, 7.607, 0.547], [6.243, 2.238, 6.76], [2.294, 0.066, 9.009], [8.837, 3.088, 10.085], [4.411, 4.798, 3.033], [1.547, 9.415, 1.872], [2.395, 7.802, 8.317], [0.329, 6.285, 8.78], [4.881, 3.786, 8.526], [4.319, 3.254, 0.846], [8.759, 9.999, 2.332]], "Si": [[4.483, 2.541, 9.749], [2.659, 3.892, 6.445], [0.193, 4.468, 2.366], [9.072, 0.003, 3.896], [4.992, 3.639, 4.122], [8.301, 9.975, 8.695], [3.766, 0.994, 3.387], [9.807, 1.746, 10.025], [0.475, 8.568, 5.529], [3.191, 9.124, 8.757], [7.804, 7.918, 5.005], [8.787, 6.124, 3.002], [5.524, 3.675, 6.914], [1.262, 0.815, 5.064], [1.119, 0.686, 2.122], [5.145, 8.929, 4.417], [7.602, 4.704, 5.304], [5.567, 9.913, 10.083], [6.668, 8.227, 2.156], [10.218, 0.876, 7.102], [2.024, 1.611, 8.558], [7.885, 3.457, 0.996], [4.028, 7.392, 0.771], [9.687, 7.343, 9.478], [10.327, 3.459, 5.202], [6.9, 2.128, 3.477], [1.486, 6.551, 7.671], [7.821, 0.398, 1.244], [7.806, 5.929, 0.674], [2.613, 8.781, 3.049]]}}, "run_times": ["melt and quench on the learned potential PET-MAD-S 1.6 (with VASP's single points, to correct its pressure), 6 runs (96 to 103 atoms): 4,133 to 4,605 s each on 4 vCPUs (Intel Xeon).", "r²SCAN+rVV10 relaxation in VASP, 6 runs (96 to 103 atoms): 281 to 454 s each on 16 vCPUs (AMD EPYC).", "r²SCAN response to a field in VASP, 4 runs (96 to 103 atoms): 607 to 1,044 s each on 16 vCPUs (AMD EPYC).", "r²SCAN+rVV10 force constants in VASP, 4 runs (96 to 103 atoms): 397 to 590 s each on 16 vCPUs (AMD EPYC, Intel Xeon).", "r²SCAN+rVV10 elastic constants in VASP, 6 runs (96 to 103 atoms): 381 to 813 s each on 16 vCPUs (AMD EPYC).", "HSE06 levels in VASP, 4 runs (96 to 103 atoms): 80 to 176 s each on 16 vCPUs (AMD EPYC, Intel Xeon).", "r²SCAN optical spectrum in VASP, 4 runs (96 to 103 atoms): 243 to 470 s each on 16 vCPUs (AMD EPYC)."]}